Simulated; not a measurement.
{"formula": "AsP5", "space_group": "Cm", "property": "point defect", "of": {"defect": "Se on P's site", "site": ["P", "2a", 0.2589, 0, 0.1387]}, "method": {"name": "HSE06 supercell at one k-point, with the atoms held where r²SCAN+rVV10 left them after a search in PBEsol, and corrected for its size", "program": "VASP 6.6.1, with our DFT code for the band gap and the permittivities, our DFT code for the step to the valence-band top, and pydefect 0.10.1 for the correction", "known_error": "Twenty donors' levels were 0.13 eV from measured ones on average, but the eight deeper than 0.1 eV were 0.3 off and the worst 1.2. Any check of this hybrid's levels against measurement, here or in the notes, used r²SCAN's step from the supercell's highest filled level to the valence-band top. None was repeated with the hybrid's own step, which is used here. That step is calculated in our DFT code, and is taken to be the same in VASP."}, "notes": ["Only the nearest neighbours are listed, so longer bonds may be left out."], "caution": "Some of these results are doubtful; see the notes after them.", "structure": {"cell": {"a": 10.765, "b": 3.351, "c": 8.118, "beta": 121.87}, "sites": [["As", "2a", 0, 0, 0], ["P", "2a", 0.0369, 0, 0.4886], ["P", "2a", 0.2589, 0, 0.1387], ["P", "2a", 0.4263, 0, 0.7675], ["P", "2a", 0.6025, 0, 0.701], ["P", "2a", 0.7919, 0, 0.3449]], "relaxed_in": "r²SCAN+rVV10", "starting_structure": "a calculated one from the Alexandria database"}, "values": {"host_band_gap_eV": 0.77, "stable_charges": [1, 0, -1], "transition_levels": [{"charges": "+1/0", "above_valence_band_eV": 0.25, "below_conduction_band_eV": 0.52}, {"charges": "0/-1", "above_valence_band_eV": 0.47, "below_conduction_band_eV": 0.3}]}, "ground_state": {"method": "r²SCAN+rVV10", "program": "our DFT code", "energy_above_hull_meV_per_atom": 30, "magnetic_order": "none"}, "notes_on_the_results": {"notes": ["Charges from +1 to −1 were calculated, in a supercell of 48 atoms whose images lie 10.5 Å apart. There, at one mean-value k-point, away from Γ, VASP relaxed eleven defect structures with PBEsol, and then, with r²SCAN+rVV10, the best at each charge that the defect held. A relaxation stops, often at its first step in the second functional, once it is predicted to gain under 4 meV more in the first or 8 meV in the second, and that gain is counted. One that runs out of steps may have up to 50 meV left. The size correction (after Kumagai and Oba) uses a static permittivity of 8.3 to 12.9 by axis, from our DFT code's perturbation theory with r²SCAN. That functional gives this crystal a direct gap of only 0.41 eV, so the permittivity is a rough one, from a coarse k-mesh that avoids the points of high symmetry. Of three sites it is on the one that is lowest at a charge of +1, by 0.23 and 0.31 eV in PBEsol. Its other charges were started only there, and on another site its levels may differ. Of the five sites that P has, only three were calculated.", "VASP then ran HSE06 on three of the defect's structures and on the perfect cell, with the atoms held. Those are the states that were stable in r²SCAN or might become so, and the hybrid hasn't tested any other charge. The valence-band top is the perfect cell's highest level, moved by HSE06's own step from its k-point to the true top, and the gap of 0.8 eV is HSE06's by our DFT code. The step from the perfect cell's highest filled level to the valence-band top is 0.41 eV, by two HSE06 runs in our DFT code on r²SCAN+rVV10's structures: the perfect supercell at its one k-point, and the crystal's own cell on a k-mesh. Having only one k-point shifts that level, usually downwards through the exact exchange, and counting the step from it cancels that error.", "As the Fermi level rises through the gap, the defect's charge goes from +1 to 0, then −1. (+1/0) lies 0.25 eV above the valence-band top and 0.52 eV below the conduction-band bottom. (0/−1) lies 0.47 eV above the valence-band top and 0.30 eV below the conduction-band bottom.", "Counting from the valence-band top, the study from r²SCAN+rVV10's energies, in the same gap, has (+1/0) at 0.19 eV; (0/−1) at 0.50 eV.", "At a charge of +1, it has 2 P at 2.35 to 2.38 Å and 1 As at 2.63 Å, where P had 2 P at 2.26 Å and 1 As at 2.39 Å. At a charge of 0, with one unpaired electron and 54% of the atoms' spin on one As, it has 2 P at 2.33 Å, where P had 2 P at 2.26 Å and 1 As at 2.39 Å (of which 1 As is now 3.04 Å away), and lies 0.3 Å off the site. At a charge of −1, it has 1 P at 2.30 Å and 1 As at 2.46 Å, where P had 2 P at 2.26 Å and 1 As at 2.39 Å (of which 1 P is now 3.23 Å away), and lies 0.4 Å off the site.", "The charge 0 is stable by only 0.11 eV, which is within this method's error, so it may not be stable at all.", "The remaining notes are on the crystal's structure and ground state.", "In r²SCAN+rVV10, a gap as narrow as this crystal's is often half the real one, or less."]}, "run_times": {"this_property": ["Our DFT code, r²SCAN single point, 2 runs (6 atoms): 6 s (81 k-points) and 12 s (300 k-points) on 4 vCPUs (AMD EPYC).", "Our DFT code, r²SCAN single point with band energies (6 atoms, 200 k-points, bands at 285 k-points): 12 s on 16 vCPUs (AMD EPYC).", "Our DFT code, r²SCAN single point with band energies (6 atoms, 200 k-points, bands at 16 k-points): 11 s on 4 vCPUs (AMD EPYC).", "Our DFT code, HSE06 single point with band energies (6 atoms, 135 k-points, bands at 5 k-points): 1.9 min on 16 vCPUs (Intel Xeon).", "Our DFT code, r²SCAN single point with band energies (6 atoms, 144 k-points, bands at 4 k-points): 5 s on 4 vCPUs (AMD EPYC).", "Our DFT code, r²SCAN DFPT permittivity and Born charges with their ground state (6 atoms, 81 k-points): 38 s on 16 vCPUs (AMD EPYC).", "Our DFT code, r²SCAN DFPT Γ-point phonons with their ground state (6 atoms, 81 k-points): 2.4 min on 16 vCPUs (AMD EPYC).", "pydefect, finite-size charge corrections, 12 runs: 2 to 3 s each on 4 vCPUs (AMD EPYC), summing to 33 s.", "Our DFT code, HSE06 single point of the perfect supercell for the step to the valence-band top (48 atoms, 1 k-point): 6 s on 16 vCPUs (Intel Xeon).", "Our DFT code, HSE06 single point with band edges for the step to the valence-band top (6 atoms, 160 k-points): 7 s on 16 vCPUs (Intel Xeon).", "Its runs, timed or not, include those on the perfect crystal, and the semilocal search for the defect's structures."]}}